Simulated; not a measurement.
{"formula": "TmMnGe", "space_group": "Pnma", "property": "plasma frequency and Fermi velocity", "method": {"name": "r²SCAN", "program": "Our DFT code and BoltzTraP2 26.3.1", "known_error": "In our tests on 28 metals, its plasma frequencies missed the measured ones by 13% in the median and were mostly too high, most of all in the magnets Fe and FeSn, at 1.7 and 2.6 times the measured."}, "notes": ["BoltzTraP2 interpolated the bands from 935 irreducible k-points. The sums over the Fermi surface are at 300 K, without spin–orbit coupling, averaged over magnetic domains. The plasma frequency is Drude's, unscreened. All electrons are taken to have one mean free path λ, which isn't calculated. Correlations that make electrons heavier are left out.", "These are the figures of the magnetic order that is given, and can change much with that order.", "The remaining notes are on the crystal's structure and ground state.", "Tm is calculated as trivalent, with its 4f electrons held in the core, so their moment and levels are left out. Its PAW file is pslibrary's, regenerated with an added f projector that was set by agreement with VASP.", "r²SCAN can give a metal moments that are too large, or that the real one lacks, and can choose the wrong order.", "r²SCAN's large moments on Mn made several metals' volumes over 5% too large in our tests."], "caution": "The crystal's structure or ground state is in some doubt; see the notes after the results.", "structure": {"cell": {"a": 6.948, "b": 4.082, "c": 8.1}, "sites": [["Tm", "4c", 0.0306, 0.25, 0.1799], ["Mn", "4c", 0.1371, 0.25, 0.5592], ["Ge", "4c", 0.265, 0.25, 0.8763]], "relaxed_in": "r²SCAN", "starting_structure": "a measured one from the Crystallography Open Database"}, "values": {"plasma_frequency_eV": 1.47, "rms_fermi_velocity_1e5_m_per_s": 1.71, "resistivity_times_mean_free_path_1e-16_ohm_m2": 41.7, "lowest_plasma_frequency_eV": 1.23, "highest_plasma_frequency_eV": 1.61, "resistivity_times_mean_free_path_along_best_axis_1e-16_ohm_m2": 34.1, "resistivity_times_mean_free_path_along_worst_axis_1e-16_ohm_m2": 59.7}, "ground_state": {"method": "r²SCAN", "program": "our DFT code", "energy_above_hull_meV_per_atom": 0, "magnetic_order_without_4f_moments": "antiferromagnetic"}, "notes_on_the_results": {"notes": ["The plasma frequency is 1.61 eV along b, 1.55 along c and 1.23 along a, with a root mean square of 1.47. On their own k-mesh, these sums have 0.54 states per eV and atom at the Fermi level.", "The resistivity times λ is 34.1 × 10⁻¹⁶ Ω m² along b, 38.6 along c and 59.7 along a, with a harmonic mean of 41.7.", "The remaining notes are on the crystal's structure and ground state.", "In its magnetic order, a distortion strains the crystal by up to 1.1% and shifts atoms by up to 0.03 Å, which is averaged out in the structure that is given."]}, "run_times": {"this_property": ["Our DFT code, r²SCAN single point with band energies, 9 runs (24 atoms, 192 k-points, spin-polarised): from 67 s (bands at 55 k-points) to 4.3 min (bands at 320 k-points) on 16 vCPUs (AMD EPYC), summing to 31 min.", "BoltzTraP2, band interpolation and Boltzmann transport, 4 runs (24 atoms, 20 bands): from 4 s (131 irreducible k-points) to 8 s (935 irreducible k-points) on 4 vCPUs (AMD EPYC), summing to 22 s.", "Together these used 8.2 vCPU-hours."]}}